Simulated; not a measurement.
{"formula": "LaCuO3", "space_group": "P4/mbm", "property": "altermagnetism and spin splitting", "method": {"name": "r²SCAN", "program": "dft", "known_error": "Its classing of a given order agreed with a second analysis for all 137 antiferromagnets in our tests, so it is as sure as the calculated order and structure."}, "notes": ["The remaining notes are on the crystal's structure and ground state.", "r²SCAN can choose the wrong magnetic order, or give one to a crystal that really has none."], "caution": "The crystal's structure or ground state is in some doubt; see the notes after the results.", "structure": {"cell": {"a": 5.417, "c": 3.891}, "sites": [["La", "2c", 0, 0.5, 0.5], ["Cu", "2a", 0, 0, 0], ["O", "2b", 0, 0, 0.5], ["O", "4g", 0.217, 0.717, 0]], "relaxed_in": "r²SCAN", "starting_structure": "a calculated one from the Alexandria database"}, "values": {"is_altermagnet": false, "largest_spin_moment_within_a_sphere_μB": 0.69, "best_other_order_less_best_altermagnet_meV_per_magnetic_atom": -60}, "ground_state": {"method": "r²SCAN", "program": "dft", "energy_above_hull_meV_per_atom": 14, "magnetic_order": "antiferromagnetic"}, "notes_on_the_results": {"notes": ["In the calculated order, spins are opposed in all of the Cu–Cu pairs at 3.83 Å and in all at 3.89 Å. The real crystal's pattern can be another.", "It isn't an altermagnet, since a translation takes one spin's atoms to the other's, which makes the two spins' bands the same at every k-point. Of the orders that were searched, the best altermagnet lies 60 meV per Cu higher. That compares the best order of each sort on the structure and k-points of the search's rougher runs, and so leaves out what each gains by relaxing.", "The remaining notes are on the crystal's structure and ground state.", "The crystal lies 14 meV per atom above another structure of this formula, a measured one (COD 1551940) in space group R-3c.", "Without a U, the gap in r²SCAN of a compound with moments on an open d shell can be several times too narrow."]}}